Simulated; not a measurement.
{"formula": "Cd2SiF8", "space_group": "C2/m", "property": "spin–orbit splittings at the band edges", "method": {"name": "r²SCAN with spin–orbit coupling", "program": "dft", "known_error": "In our tests on 11 semiconductors with no atom heavier than tellurium, r²SCAN's split-off energies were typically 5% under the measured ones (in Carrier and Wei, arXiv:cond-mat/0403409), while its gaps are usually too narrow, and its spin splittings have had only one test against measurement (Sakano et al., arXiv:1205.3005)."}, "notes": ["The bands, and so the gap, were made self-consistent with spin–orbit coupling, with no atom moved.", "The crystal has an inversion, which with time reversal keeps every level twofold, so no band's spins are split.", "Coordinates of k are in the reciprocal axes of the conventional cell.", "The remaining notes are on the crystal's structure and ground state.", "The gap of a halide in r²SCAN is typically 25 to 35% too narrow, by our tests."], "structure": {"cell": {"a": 9.093, "b": 6.888, "c": 4.424, "beta": 98.04}, "sites": [["Cd", "4i", 0.3513, 0, 0.1964], ["Si", "2a", 0, 0, 0], ["F", "4i", 0.1207, 0, 0.3235], ["F", "4i", 0.4008, 0, 0.7118], ["F", "8j", 0.1074, 0.1726, 0.8635]], "relaxed_in": "r²SCAN", "starting_structure": "a calculated one from the Alexandria database"}, "values": {"r²SCAN_gap_without_the_coupling_eV": 4.75, "r²SCAN_gap_with_the_coupling_eV": 4.74, "valence_top_at": "near k = (0.58, 0.33, −0.38)", "conduction_bottom_at": "Γ", "valence_spin_splitting_meV": 0, "valence_spin_splitting_coefficient_α_eV_Å": 0, "conduction_spin_splitting_meV": 0, "conduction_spin_splitting_coefficient_α_eV_Å": 0}, "ground_state": {"method": "r²SCAN", "program": "dft", "energy_above_hull_meV_per_atom": 48, "magnetic_order": "none"}, "notes_on_the_results": {"notes": ["Without the coupling, neither edge is a threefold level that lies clear of the other bands, so no split-off energy is given."]}, "run_times": {"this_property": ["r²SCAN+SOC single point with band energies (11 atoms, 64 k-points, with a search for the band edges over many further k-points): 13 s on 16 vCPUs (Intel Xeon)."]}}